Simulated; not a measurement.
{"formula": "FeRuRh6", "space_group": "P4/mmm", "property": "orbital make-up of the electronic states", "method": {"name": "r²SCAN, with Löwdin's projections of the states", "program": "our DFT code", "known_error": "In our tests on 61 crystals, our DFT code and VASP agreed within 0.05 eV on a centre and 1 point on a share nine times in ten, but another choice of orbitals often changes a share by 10 to 60% of itself, and typically moves a centre by 0.1 eV, or by 0.3 for an early metal's d and 0.7 for a metal's p."}, "notes": ["Our DFT code projects the states on free atoms' orbitals, made orthogonal by Löwdin's method, and our own script averages over energy, so counts and shares are approximate.", "A shell's centre is the mean energy of the middle 80% of its filled states, over all its element's atoms, and its marks are the means around their 10% and 90% points. Its count includes its share of the bonds, so a formally empty shell has one too.", "Energies are from the Fermi level, and states are counted down to −12 eV. A shell may have gaps between its marks, so its centre is a mean and needn't be a level. Weight in a distant band can pull a mark far out, and the centre too.", "Densities of states are of both spins, and are converged to about 5%, except beside narrow peaks and in dips. Those at the Fermi level are averaged over about 0.1 eV, so beside a steep edge they take in its tail.", "The rest of the states lies in shells that aren't named, such as most elements' outer s, or in no orbital, as between the atoms. Most metals' empty p shells aren't projected on, so their neighbours' counts and shares take in part of that weight.", "The remaining notes are on the crystal's structure and ground state.", "r²SCAN puts the magnetic metals Cr, Fe and Co too low in energy beside many of their compounds, so one that has been made can seem unstable, most of all where that element is among its competing phases.", "r²SCAN can give a metal moments that are too large, or that the real one lacks, and can choose the wrong order."], "values": {"filled_shells": {"Fe 3d": {"electrons_per_atom": 6.4, "centre_eV": -3.72, "lower_mark_eV": -5.5, "upper_mark_eV": -1.0}, "Ru 4d": {"electrons_per_atom": 7.1, "centre_eV": -3.15, "lower_mark_eV": -5.7, "upper_mark_eV": -0.6}, "Rh 4d": {"electrons_per_atom": 8.2, "centre_eV": -3.08, "lower_mark_eV": -5.5, "upper_mark_eV": -0.8}}, "states_at_the_fermi_level_per_eV_per_atom": 0.83, "mean_states_per_eV_per_atom_in_ranges_from_the_fermi_level": {"−1.5 to 0 eV": 1.24, "−0.3 to 0 eV": 0.95, "0 to 0.3 eV": 0.87, "0 to 1.5 eV": 1.16}, "shares_at_the_fermi_level_percent": {"Rh 4d": 67, "Ru 4d": 19, "Fe 3d": 7, "the rest": 7}, "states_at_the_fermi_level_per_eV_per_atom_of_its_element": {"Fe 3d": 0.48, "Ru 4d": 1.24, "Rh 4d": 0.74}}, "structure": {"cell": {"a": 3.779, "c": 7.605}, "sites": [["Fe", "1a", 0, 0, 0], ["Ru", "1b", 0, 0, 0.5], ["Rh", "1c", 0.5, 0.5, 0], ["Rh", "1d", 0.5, 0.5, 0.5], ["Rh", "4i", 0, 0.5, 0.252]], "relaxed_in": "r²SCAN", "starting_structure": "a calculated one from the Alexandria database"}, "ground_state": {"method": "r²SCAN", "program": "our DFT code", "energy_above_hull_meV_per_atom": 18, "magnetic_order": "antiferromagnetic"}, "notes_on_the_results": {"notes": ["Within 1.5 eV of the Fermi level the density of states, per eV and atom and averaged over about 0.1 eV, is highest (1.49) at +0.70 eV. Within 1.5 eV of the Fermi level it is lowest (0.60) at the upper end of that range."]}, "run_times": {"this_property": ["Our DFT code, r²SCAN single point with density of states (16 atoms, 250 k-points, 1,377-point k-mesh for the density of states, spin-polarised): 56 s on 16 vCPUs (AMD EPYC)."]}}